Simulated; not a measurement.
{"formula": "Cs2LuF5", "space_group": "C2/m", "property": "band gap", "method": {"name": "HSE06, without phonons or spin–orbit coupling, but for the values that name the coupling", "program": "dft"}, "notes": ["The change that spin–orbit coupling makes to the gap is from HSE06 made self-consistent with it.", "The remaining notes are on the crystal's structure and ground state.", "r²SCAN puts Lu's filled 4f levels above fluorine's 2p band, so a fluoride's gap can be too narrow in r²SCAN. In our tests two Lu fluorides' gaps lay 1.2 to 1.3 eV under those with Y in place of Lu, against 0.2 to 0.3 in HSE06."], "structure": {"cell": {"a": 14.814, "b": 6.353, "c": 8.135, "beta": 119.7}, "sites": [["Cs", "4i", 0.0209, 0, 0.7549], ["Cs", "4i", 0.332, 0, 0.7231], ["Lu", "4i", 0.3149, 0, 0.2168], ["F", "4e", 0.25, 0.25, 0], ["F", "4i", 0.1655, 0, 0.1949], ["F", "4i", 0.4398, 0, 0.161], ["F", "8j", 0.1332, 0.2605, 0.5802]], "relaxed_in": "r²SCAN", "starting_structure": "a guess, made by putting other elements into another crystal's structure, and relaxing or resizing it with learned potentials"}, "values": {"band_gap_eV": 8.65, "gap_type": "direct", "valence_top_at": "Γ", "conduction_bottom_at": "Γ", "least_direct_gap_eV": 8.65, "band_gap_with_spin_orbit_eV": 8.53, "least_direct_gap_with_spin_orbit_eV": 8.53}, "ground_state": {"method": "r²SCAN", "program": "dft", "energy_above_hull_meV_per_atom": 0, "band_gap_eV": 6.61, "magnetic_order": "none"}, "notes_on_the_results": {"on_the_method": {"known_error": "In our tests on 19 halides to which it gave over 6 eV, HSE06 was 2 eV narrower than the measured gap on average."}}, "run_times": {"this_property": ["HSE06 single point with band energies (16 atoms, 16 k-points, bands at 3 k-points): 12 s on 16 vCPUs (AMD EPYC).", "r²SCAN+SOC single point with band energies (16 atoms, 24 k-points, with a search for the band edges over many further k-points): 34 s on 16 vCPUs (Intel Xeon).", "HSE06+SOC single point (16 atoms, 16 k-points): 77 s on 16 vCPUs (Intel Xeon).", "Together these used 33 vCPU-minutes."]}}